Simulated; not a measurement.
{"formula": "CaPdCuGe2", "space_group": "I-4m2", "property": "optical response and colour of a metal", "method": {"name": "r²SCAN", "program": "dft", "known_error": "In our tests on 21 metals, its reflectance near 633 nm missed the measured one by 4 percentage points in the median, but by 19 to 28 in copper, TiN and AuAl₂, and in an earlier test by 38 in VN."}, "notes": ["The spectrum is that of independent particles, without local fields or spin–orbit coupling. The free electrons' damping isn't calculated, but taken as 0.1 eV. The transitions between bands are smeared by 0.1 eV, and their lifetimes, which would smooth peaks and dips, are left out.", "A reflectance is a flat surface's at normal incidence, and the colour is that of its mirror reflection in daylight. They and ε are means over polarisations. The film is free-standing and has that mean ε, and the sunlight is AM1.5G. The sphere is far smaller than the wavelength, and a value for a range is a mean over photon energy. The dip is the lowest clear local minimum from 390 to 750 nm, and its place is only rough.", "r²SCAN puts the filled d bands of Cu too high, so any transitions from them begin too low, in a true metal by some tenths of an eV.", "The lowest plasmon is taken as the first energy at which ε₁ rises through zero with an ε₂ under 2, or under 5 if that zero is sharp. The strongest peak of energy loss can lie far higher. Over 8 eV ε₁ often grazes zero, so the plasmon can be many eV wide, and another zero could have counted. Its energy hasn't been tested against measurement."], "values": {"unscreened_plasma_energy_of_free_electrons_eV": 5.74, "least_unscreened_plasma_energy_over_polarisations_eV": 5.33, "polarisation_of_plasmon_and_onset": "along c", "lowest_plasmon_eV": 14.08, "interband_onset_eV": null, "reflectance_percent": {"450 nm": 38, "550 nm": 43, "633 nm": 53, "650 nm": 53}, "permittivity_at_633_nm": {"ε1": -4.3, "ε2": 11}, "dip_in_reflectance": {"wavelength_nm": 500, "reflectance_percent": 33}, "interband_ε2": {"0.5 eV": 44, "0.75 eV": 23, "1 eV": 15, "1.25 eV": 12, "1.5 eV": 9.3, "2 eV": 9.9, "3 eV": 12, "5 eV": 6.6}, "plasmonic_quality_−ε1/ε2_at_633_nm": 0.4, "colour_CIELAB": {"L*": 73, "a*": 12, "b*": 9, "C*": 15}, "sunlight_absorbed_by_an_opaque_piece_percent": 40, "daylight_through_a_10_nm_film_percent": 50, "width_of_hyperbolic_range_eV": 0.0, "absorption_of_a_small_sphere_in_water_um2_per_um3": {"400 to 700 nm": 23, "700 to 1350 nm": 8.0}, "mean_interband_ε2_from_800_to_2500_nm": 18}, "structure": {"cell": {"a": 4.216, "c": 10.175}, "sites": [["Ca", "2a", 0, 0, 0], ["Pd", "2c", 0, 0.5, 0.25], ["Cu", "2d", 0, 0.5, 0.75], ["Ge", "4e", 0, 0, 0.3772]], "relaxed_in": "r²SCAN", "starting_structure": "a calculated one from the Alexandria database"}, "ground_state": {"method": "r²SCAN", "program": "dft", "energy_above_hull_meV_per_atom": 13, "magnetic_order": "none"}, "notes_on_the_results": {"notes": ["The free electrons' plasma energy is 5.74 eV (5.3 across c and 6.5 along c). The plasmon is given for light polarised along c, where the crystal conducts best. That polarisation's ε₁ first rises through zero at 3.75 eV, but with an ε₂ of 6.0 that is too damped to count as a plasmon. The lowest zero that is sharp, or has little loss, is the plasmon at 14.08 eV.", "Up to 8 eV, the mean ε₂ of the transitions between bands has a local peak of 12 at 3.0 eV. For light polarised along c, the ε₂ of the transitions between bands is already over 1 at 0.3 eV, the lowest energy that is looked at, so no onset is given. A clear window, in which it stays under 1 just above the plasmon, is looked for only where the plasmon lies under 5 eV.", "At 633 nm, by axis, ε is −1.6 + 11i across c and −9.5 + 10i along c. Depending on the polarisation, it reflects 47% across c and 67% along c, a contrast of 20 points.", "Between 0.5 and 5 eV, a small sphere of it in water absorbs with its most prominent peak at 2.24 eV, where its cross-section for each volume is 32 μm² per μm³ and ε is −6.1 + 6.3i for the polarisation that absorbs most. By 5 eV that cross-section has risen further, to 65. The sphere's plasmon needs ε₁ near −3.5 and a small ε₂.", "From 2.26 eV to 3.31 eV, ε₁ is negative for one polarisation and positive for another, and that is the widest of several such stretches. But to count as hyperbolic it has to be larger in size than ε₂ in both, and no such range is 0.05 eV wide. Within that stretch it comes nearest at 2.41 eV, where ε is 2.7 + 5.8i across c and −2.9 + 6.5i along c."]}, "run_times": {"this_property": ["r²SCAN single point with independent-particle optics (5 atoms, 600 k-points, 77 bands, k·p interpolation between the k-points): 49 s on 4 vCPUs (AMD EPYC)."]}}